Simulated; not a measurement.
{"formula": "Ba2Ca(BO3)2", "space_group": "C2/m", "property": "surface energy and band edges", "of": {"face": "(2 0 -1)", "termination": "BO, with Ba at 0.53 Å beneath it as cut"}, "method": {"name": "r²SCAN on a slab, with HSE06 for the band edges that are marked so", "program": "dft", "known_error": "In our tests on ten faces, ionisation energies were on average 0.4 eV off in HSE06 and 0.8 in r²SCAN, and up to 1.1 and 1.7 too low (MgO), and seven faces' affinities 0.3 and 0.4 eV off on average, and up to 0.9 and 1.2; the surface energy is untested."}, "notes": ["The band edges are the crystal's own, and leave out the face's states in the gap.", "The cut breaks 18.4 Ba–O (2.82 to 3.01 Å) and 6.1 B–O (1.38 Å) bonds per nm², for the two new faces together.", "The slab is bare and stoichiometric. A learned potential (PET-OMat) chose its cut and starting positions, from which r²SCAN relaxed it, with its middle held. A reconstruction may have been missed.", "The remaining notes are on the crystal's structure and ground state.", "The gap in r²SCAN is typically 20 to 30% too narrow, by our tests."], "caution": "Some of these results are doubtful; see the notes after them.", "values": {"surface_energy_J_per_m2": 0.77, "ionisation_energy_eV": 5.37, "electron_affinity_eV": 0.56, "ionisation_energy_hse06_eV": 6.16, "electron_affinity_hse06_eV": 0.26, "filled_surface_states_above_valence_top_eV": 0.31, "tensile_surface_stress_averaged_over_directions_N_per_m": 1.5, "outer_atoms_move_out_from_slab_middle_A": {"B": -0.36, "O": -0.25}}, "structure": {"cell": {"a": 9.674, "b": 5.446, "c": 6.64, "beta": 119.52}, "sites": [["Ba", "4i", 0.2115, 0, 0.6843], ["Ca", "2a", 0, 0, 0], ["B", "4i", 0.4371, 0, 0.2449], ["O", "4i", 0.2771, 0, 0.1763], ["O", "8j", 0.0176, 0.2805, 0.2733]], "relaxed_in": "r²SCAN", "starting_structure": "a measured one from the Crystallography Open Database", "slab": {"atoms": 55, "thickness_A": 23.3, "surface_cell": {"a": 5.45, "b": 6.58, "gamma": 65.5}}}, "ground_state": {"method": "r²SCAN", "program": "dft", "energy_above_hull_meV_per_atom": 0, "magnetic_order": "none"}, "notes_on_the_results": {"notes": ["Relaxing forms new B–O bonds of 1.39 Å in place of severed ones.", "It moves B atoms by up to 1.2 Å, so the values are of a face that has rearranged, and may no longer end as it was cut."]}, "run_times": {"this_property": ["The learned potential PET-OMat, first guess at the structure, which DFT may not use (11 atoms): 15 s on 4 vCPUs (AMD EPYC).", "The learned potential PET-OMat, screening and relaxations of candidate slabs, 3 runs (at most 128 atoms): from 2.0 min (1 face) to 5.2 min (12 faces) on 16 vCPUs, summing to 9.6 min.", "r²SCAN relaxation in a fixed cell, 6 runs (cell with vacuum): from 11 s (22 atoms, 9 k-points, 6 steps) to 49 s (66 atoms, 6 k-points, 8 steps) on 16 vCPUs (AMD EPYC), summing to 2.5 min.", "r²SCAN single point, 7 runs: from 7 s (11 atoms, 72 k-points) to 25 s (33 atoms, 9 k-points, cell with vacuum) on 4 vCPUs (AMD EPYC), summing to 1.8 min.", "r²SCAN single point, 5 runs (cell with vacuum): from 14 s (44 atoms, 6 k-points) to 26 s (66 atoms, 8 k-points) on 16 vCPUs (AMD EPYC), summing to 98 s.", "r²SCAN single point with band energies, 3 runs (cell with vacuum): from 34 s (33 atoms, 16 k-points, bands at 24 k-points) to 58 s (66 atoms, 8 k-points, bands at 22 k-points) on 16 vCPUs (AMD EPYC), summing to 2.5 min.", "r²SCAN single point with band energies, 2 runs (11 atoms, bands at 1 k-point): 5 s (36 k-points) and 10 s (48 k-points) on 4 vCPUs (AMD EPYC).", "HSE06 single point (11 atoms, 36 k-points): 7 s on 16 vCPUs (AMD EPYC).", "HSE06 single point, 3 runs (cell with vacuum): from 2.0 min (22 atoms, 9 k-points) to 15 min (44 atoms, 6 k-points) on 16 vCPUs (AMD EPYC), summing to 20 min.", "Together these used 10 vCPU-hours.", "These runs were for 3 cuts of its faces together."]}}